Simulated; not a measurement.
{"film": "amorphous In–Al–Zn oxide (In:Al:Zn = 3:1:2)", "defect": "one added H", "series": "Added H atoms in amorphous In–Al–Zn oxide (In:Al:Zn = 3:1:2), from site to site", "method": "Plane-wave PAW DFT in our DFT code, at the one k-point (¼, ¼, ¼) and at the film's own fixed lattice. r²SCAN found the structures, with the middle of a smooth cutoff at 330 eV in the searches and then at 540 eV. HSE06, DD-PBE0 and HISS are single points at those structures, at 510 eV. DD-PBE0 has 1/ε∞ = 0.274 of exact exchange, by the film's calculated ε∞, and HISS is a double range-separated hybrid. An even number of electrons was relaxed without spin, and then tested for a lower magnetic state in r²SCAN, but in the hybrids only at saddles with a narrow gap. \"HSE06, relaxed\" is no single point, but has each structure converged again in HSE06. At each charge DFT relaxed starting structures about the site, and for a full shell that stayed there a learned potential proposed more. The lowest form at the site was taken, which needn't be the lowest in the cell. Where hops were searched, it then settled, step by step, into any lower minimum that it reaches with its electrons kept, either over less than 0.2 eV or, if that minimum is no hop away, by a way no higher than its lowest hop. Values are for the settled form unless they say otherwise. H was searched throughout one sphere, of radius 3.5 Å about an O, so its forms lie at different places. At +1 it's a hydroxyl. At −1 it was searched as H⁻ on metal, and separately as a hydroxyl beside two electrons that metals trap within 4.2 Å of the H, and a level takes the lower of those in each method unless it says otherwise. That second search mostly began by drawing two metals together as the O between them made way, or by making room for a lone pair on any Sn, Sb or Ge. It had no learned potential, hops or settling, so how fast its form arises is unknown, and charge 0 wasn't started from it. A hop moves an O or H by over 1.5 Å to another site, or changes what an H is bonded to. It keeps any trapped electrons at every minimum and saddle on its way, and in r²SCAN has a barrier back of at least 0.15 eV. Its barrier is r²SCAN's highest saddle over the start, with no zero-point energy or correction for images. Where it has several, those within 0.1 eV of that one were tested too, and some lower ones, as where its prefactor is large. Its rate adds the waiting time over any of them that lengthens the wait by a quarter or more in some method. An untested one may still be the slowest. A rate is along that one way, and counts no time in any minimum but the start. A hop's end may fall further. A single hop may be undone, so these aren't the activation energies of diffusion. Climbing-image nudged elastic bands (NEBs) ran towards the likeliest neighbouring minima. A saddle was sought at each hump, and any that converged was relaxed down both sides, until saddles, or NEBs with no hump, joined the two ends, or a few rounds had run. The lowest hops found are given, with each sort of end in turn. Rates are from harmonic transition-state theory with quantum modes and no thermal expansion, times Skodje and Truhlar's tunnelling factor for a parabolic barrier. A prefactor is one saddle's rate divided by exp(−barrier/kT), so it includes the zero-point energy, which the barrier leaves out. Every method's rate has r²SCAN's prefactor, in which any other mode within 15 cm⁻¹ of zero counts as 15. The modes are the whole cell's, at the lower cutoff. Structures and charges are r²SCAN's. A metal counts as bonded to O and to H within 2.65 and 2.45 Å for In, 2.35 and 2.2 Å for Al and 2.5 and 2.25 Å for Zn. A bond to O is broken or made if it passes that by 0.15 Å on both sides. Coordinates are in Å from the O, the vacant site, the H or the middle of two H.", "film's_making": "The film is modelled by 6 cubic and periodic cells of 154 atoms, with no surface and no hydrogen of their own. They're fully oxidised (In at +3, Al at +3, Zn at +2), so no cation dopes them, and they have no carriers. A learned potential cooled each from a melt, at 30 K/ps from 1,900 to 700 K, at no pressure. Its cations began mixed at random, and cells so small can't show whether they would separate. r²SCAN relaxed the cells to zero pressure, though a cube keeps a shear stress, mostly of 1 to 2 GPa, and aged them: it put a vacancy (neutral, and +2) or a proton at each O, or a hydride beside each metal atom, relaxed, undid that and relaxed again, and kept forms that were over 0.04 eV lower with no O–O or metal–metal bond. A wider search can still find lower ones. A sputtered or ALD film isn't made so, and its structure may differ.", "known_errors": "A random sample of defects was repeated, across some tens of amorphous oxides of In or Sn with various other cations. At the same structures, 55 r²SCAN barriers differed in VASP by 0.04 eV (root mean square; 5% of their mean). Against the RPA at the same structures, 227 barriers differed by 14% of their mean in r²SCAN, 8% in HSE06, 7% in DD-PBE0 and 18% in HISS (root mean squares). On average r²SCAN's were 7% lower, and HISS's 7% higher. The following tests are of the same methods in amorphous In–Ga–Zn oxides, and not in this film. At 34 sites r²SCAN's search was repeated with twice the effort and another seed. Of their 50 lowest barriers, 37 stayed within 0.05 eV. The rest moved by a median of 24%, and three several-fold, mostly as the defect began in another form. At the full cutoff and with opposite finite differences, 12 hops' r²SCAN prefactors moved by 0.08 of a decade (root mean square; 20%), but the harmonic approximation itself wasn't tested. Converged again in cells eight times as large, in r²SCAN at the lower cutoff, 61 barriers moved by 0.10 eV (root mean square; 12% of their mean), and most where the defect rearranges the film widely. Nine more had saddles whose filled level lay over r²SCAN's conduction edge or within 0.3 eV of it, and at least four of those ionised. Even with their electrons kept at the defect, the nine fell by 25% on average (17% in HSE06 at those structures), and two by over 75%. ", "lab_check": "Nothing that this method gives for defects in this film has been checked against measurements. Against six measured amorphous oxides with Sn or Mg, HSE06's gaps were on average 31% too narrow, and HISS's and DD-PBE0's 12 and 15% off (root mean squares). What follows is of the same method in oxides of In, Ga and Zn alone. We found no measurement of single hops in a film, or of H⁻'s, so only H⁺'s long-range diffusion was tested. For H⁺ in crystalline In₂O₃, HSE06's diffusivity at 450 °C was 6 times the measured one, within our bar of 30 times, but its activation energy was 44% (0.21 eV) too high, which misses our bar of 25%. In amorphous InGaZnO₄, HSE06's diffusivity (a geometric mean of eight cells) was off from four measured ones by a factor of 12 (from the logarithms' root mean square), within the bar of 30, being about 12 times too low at 100 °C and 19 times too high at 400. Its activation energy was 54% (0.44 eV) over the slope through those four, which misses the bar of 25%, and the other methods' were 46 to 68% over. The search was widened after the first comparison, in which HSE06 had a factor of 14 and 61%. The four are from one study, by way of a later paper's figure, of films rich in H whose ratio we took to be 1:1:1, and don't lie on one line: deuterium's slope up to 200 °C is 0.89 eV, and H's from 300 °C is 1.29. In crystalline ZnO, where we set no bar as measured slopes disagree, HSE06's diffusivity at 300 °C was about 85 times two measured ones, which traps may lower. Models of films' anneals and transistors' drift that were built on like calculations have missed their tests against measurements.", "cell": {"atoms": "In33 Al11 Zn22 O88", "side_Å": 12.57, "film's_density_g/cm³": 5.88}, "site": "cell 3, site 69, an O that was chosen at random, apart from its cell's others", "charges": [{"charge": "+1", "start": {"hydrogen_is": "a hydroxyl", "hydrogen": [{"nearest_O_Å": 0.979, "next_O_Å": 2.03, "between_those_O_Å": 3.01, "nearest_O's_metals": "Zn at 1.99 Å (4 O), In at 2.12 Å (5 O)", "Bader_charge_e": 0.61}]}, "search": "30 relaxations at neighbouring places, 53 NEBs and 62 saddles", "hops": [{"hop": "the proton moves to another O", "saddles_on_the_way": 2, "H_moves_Å": [2.54], "film's_change": {"furthest_move": "O by 1.64 Å", "move_over_0.5_Å": "12 O, 6 Zn and 4 In", "bonds_broken": "6 In–O and 4 Zn–O", "bonds_made": "3 In–O, 1 Al–O and 6 Zn–O"}, "saddle": {"its_unstable_mode_moves_most": "H", "hydrogen": [{"nearest_O_Å": 1.181, "next_O_Å": 1.26, "between_those_O_Å": 2.36, "nearest_O's_metals": "In at 2.08 Å (5 O), Zn at 2.16 Å (5 O), In at 2.20 Å (5 O)", "Bader_charge_e": 0.61}], "atoms_within_3.5_Å_of_the_moving_H_xyz": "H 0.00 0.00 0.00; O -0.98 -0.66 -0.01; O 1.04 0.42 -0.57; Zn 0.41 -1.25 -1.54; In -2.42 0.53 -1.19; In 0.46 2.36 -1.52; In 2.47 1.26 0.64; O -2.18 1.90 0.57; O 0.63 2.88 0.47; In -1.77 -2.29 1.00; O -1.26 1.67 -2.42; O 0.46 -0.41 -3.33; Al -0.94 3.01 1.27; O 1.78 -2.64 -1.30", "imaginary_wavenumber_cm⁻¹": 887}, "end": {"hydrogen_is": "a hydroxyl", "hydrogen": [{"nearest_O_Å": 0.996, "next_O_Å": 1.69, "between_those_O_Å": 2.53, "nearest_O's_metals": "In at 2.09 Å (5 O), Zn at 2.14 Å (5 O), In at 2.29 Å (5 O)", "Bader_charge_e": 0.61}]}, "end_over_the_start_eV": {"r²SCAN": 0.88, "HSE06": 0.83, "DD-PBE0": 0.8, "HISS": 0.72, "HSE06, relaxed": 0.81}, "barrier_eV": {"r²SCAN": 1.1, "HSE06": 1.04, "DD-PBE0": 1.02, "HISS": 0.96, "HSE06, relaxed": 1.03}, "barrier's_range_across_methods": {"eV": 0.13, "percent_of_their_mean": 13}, "zero-point_change_eV": -0.07, "other_saddles_that_slow_it": [{"over_r²SCAN's_highest_eV": {"r²SCAN": -0.09, "HSE06": -0.1, "DD-PBE0": -0.1, "HISS": -0.08}, "imaginary_wavenumber_cm⁻¹": 92, "zero-point_change_eV": 0.01, "prefactor_THz": {"100 °C": 12.0, "250 °C": 14.0, "400 °C": 15.0}}], "rates": {"100 °C": {"prefactor_THz": 70.0, "log10_of_the_rate_per_second": {"r²SCAN": -1.1, "HSE06": -0.3, "DD-PBE0": -0.1, "HISS": 0.7, "HSE06, relaxed": -0.2}, "range_in_decades": 1.8, "H's_rate_over_D's": 3.6}, "250 °C": {"prefactor_THz": 25.0, "log10_of_the_rate_per_second": {"r²SCAN": 2.7, "HSE06": 3.3, "DD-PBE0": 3.4, "HISS": 4.0, "HSE06, relaxed": 3.4}, "range_in_decades": 1.3, "H's_rate_over_D's": 2.6}, "400 °C": {"prefactor_THz": 15.0, "log10_of_the_rate_per_second": {"r²SCAN": 4.9, "HSE06": 5.3, "DD-PBE0": 5.4, "HISS": 5.9, "HSE06, relaxed": 5.4}, "range_in_decades": 1.0, "H's_rate_over_D's": 2.1}}, "notes": ["Its rates, and H's over D's (in r²SCAN), count the other saddle given too, while the barrier and the prefactor beside them are those of r²SCAN's highest alone. A height over it is from single points at both saddles, as the search left them, with spin tested only at a narrow gap. Relaxed HSE06 takes HSE06's."]}, {"hop": "the proton moves to another O", "saddles_on_the_way": 2, "H_moves_Å": [1.79], "film's_change": {"furthest_move": "O by 1.54 Å", "move_over_0.5_Å": "9 O, 6 Zn and 2 In", "bonds_broken": "3 In–O and 5 Zn–O", "bonds_made": "2 In–O, 1 Al–O and 7 Zn–O"}, "saddle": {"its_unstable_mode_moves_most": "H", "hydrogen": [{"nearest_O_Å": 1.205, "next_O_Å": 1.28, "between_those_O_Å": 2.48, "nearest_O's_metals": "Al at 1.79 Å (4 O), In at 2.12 Å (4 O)", "Bader_charge_e": 0.63}], "atoms_within_3.5_Å_of_the_moving_H_xyz": "H 0.00 0.00 0.00; O 0.57 -0.28 1.03; O -0.68 0.34 -1.02; Al 0.01 0.47 2.55; In -2.36 -0.84 -1.04; O -0.97 1.79 2.02; Zn -0.15 0.39 -2.89; O -0.99 -2.45 -1.55; In 2.10 -1.67 1.50; O 2.81 0.95 -1.40; In 1.09 -2.61 -1.75; Zn 2.66 1.44 1.55; Zn 0.06 3.18 1.20", "imaginary_wavenumber_cm⁻¹": 984}, "end": {"hydrogen_is": "a hydroxyl", "hydrogen": [{"nearest_O_Å": 0.963, "next_O_Å": 2.63, "between_those_O_Å": 2.9, "nearest_O's_metals": "Al at 1.80 Å (4 O), In at 2.22 Å (5 O)", "Bader_charge_e": 0.59}]}, "end_over_the_start_eV": {"r²SCAN": 0.79, "HSE06": 0.79, "DD-PBE0": 0.78, "HISS": 0.78, "HSE06, relaxed": 0.8}, "barrier_eV": {"r²SCAN": 1.4, "HSE06": 1.34, "DD-PBE0": 1.36, "HISS": 1.43, "HSE06, relaxed": 1.35}, "barrier's_range_across_methods": {"eV": 0.09, "percent_of_their_mean": 6}, "zero-point_change_eV": -0.13, "other_saddles_that_slow_it": [{"over_r²SCAN's_highest_eV": {"r²SCAN": -0.11, "HSE06": -0.07, "DD-PBE0": -0.09, "HISS": -0.13}, "imaginary_wavenumber_cm⁻¹": 76, "zero-point_change_eV": -0.01, "prefactor_THz": {"100 °C": 23.0, "250 °C": 26.0, "400 °C": 27.0}}], "rates": {"100 °C": {"prefactor_THz": 1700.0, "log10_of_the_rate_per_second": {"r²SCAN": -4.3, "HSE06": -3.8, "DD-PBE0": -3.9, "HISS": -4.4, "HSE06, relaxed": -3.9}, "range_in_decades": 0.6, "H's_rate_over_D's": 1.6}, "250 °C": {"prefactor_THz": 630.0, "log10_of_the_rate_per_second": {"r²SCAN": 0.8, "HSE06": 1.1, "DD-PBE0": 1.0, "HISS": 0.7, "HSE06, relaxed": 1.0}, "range_in_decades": 0.4, "H's_rate_over_D's": 1.5}, "400 °C": {"prefactor_THz": 370.0, "log10_of_the_rate_per_second": {"r²SCAN": 3.6, "HSE06": 3.8, "DD-PBE0": 3.8, "HISS": 3.5, "HSE06, relaxed": 3.8}, "range_in_decades": 0.3, "H's_rate_over_D's": 1.4}}, "notes": ["Its rates, and H's over D's (in r²SCAN), count the other saddle given too, while the barrier and the prefactor beside them are those of r²SCAN's highest alone. A height over it is from single points at both saddles, as the search left them, with spin tested only at a narrow gap. Relaxed HSE06 takes HSE06's."]}, {"hop": "the proton moves to another O", "saddles_on_the_way": 2, "H_moves_Å": [3.94], "film's_change": {"furthest_move": "O by 1.88 Å", "move_over_0.5_Å": "8 O, 7 Zn and 1 In", "bonds_broken": "5 In–O and 6 Zn–O", "bonds_made": "2 In–O, 1 Al–O and 7 Zn–O"}, "saddle": {"its_unstable_mode_moves_most": "H", "hydrogen": [{"nearest_O_Å": 0.966, "next_O_Å": 2.13, "between_those_O_Å": 2.86, "nearest_O's_metals": "In at 2.09 Å (5 O), In at 2.28 Å (5 O)", "Bader_charge_e": 0.51}], "atoms_within_3.5_Å_of_the_moving_H_xyz": "H 0.00 0.00 0.00; O -0.56 0.54 0.57; Zn 1.24 0.15 -1.48; O -0.45 -1.13 -1.76; In -1.34 -1.18 1.47; In -1.87 1.75 -0.86; O 0.23 -2.54 0.98; O 2.04 1.76 -0.83; O 2.41 -1.34 -1.08; Zn -0.18 -2.91 -0.97; Zn -2.44 -1.42 -1.85; O -2.77 -1.96 0.22; O -3.20 0.26 -1.33", "imaginary_wavenumber_cm⁻¹": 487}, "end": {"hydrogen_is": "a hydroxyl", "hydrogen": [{"nearest_O_Å": 1.018, "next_O_Å": 1.53, "between_those_O_Å": 2.54, "nearest_O's_metals": "Zn at 1.96 Å (4 O), Zn at 2.00 Å (4 O), In at 2.19 Å (6 O)", "Bader_charge_e": 0.61}]}, "end_over_the_start_eV": {"r²SCAN": 0.91, "HSE06": 0.83, "DD-PBE0": 0.8, "HISS": 0.7, "HSE06, relaxed": 0.84}, "barrier_eV": {"r²SCAN": 1.66, "HSE06": 1.63, "DD-PBE0": 1.61, "HISS": 1.57, "HSE06, relaxed": 1.62}, "barrier's_range_across_methods": {"eV": 0.1, "percent_of_their_mean": 6}, "zero-point_change_eV": 0.02, "rates": {"100 °C": {"prefactor_THz": 6.9, "log10_of_the_rate_per_second": {"r²SCAN": -9.6, "HSE06": -9.1, "DD-PBE0": -8.9, "HISS": -8.3, "HSE06, relaxed": -9.1}, "range_in_decades": 1.3, "H's_rate_over_D's": 1.5}, "250 °C": {"prefactor_THz": 7.8, "log10_of_the_rate_per_second": {"r²SCAN": -3.1, "HSE06": -2.8, "DD-PBE0": -2.6, "HISS": -2.2, "HSE06, relaxed": -2.8}, "range_in_decades": 0.9, "H's_rate_over_D's": 1.4}, "400 °C": {"prefactor_THz": 8.3, "log10_of_the_rate_per_second": {"r²SCAN": 0.5, "HSE06": 0.7, "DD-PBE0": 0.9, "HISS": 1.2, "HSE06, relaxed": 0.8}, "range_in_decades": 0.7, "H's_rate_over_D's": 1.3}}}], "notes": ["The search ended while the defect was still finding lower forms, so few of this one's hops were tried."]}, {"charge": "−1", "start": {"hydrogen_is": "H on metal", "hydrogen": [{"nearest_O_Å": 2.586, "its_metals": "In at 1.74 Å (4 O)", "Bader_charge_e": -0.34}]}, "search": "22 relaxations at neighbouring places, 17 NEBs and 25 saddles", "ionising": "It can give electrons to the conduction band, as it becomes a hydroxyl. In r²SCAN the lowest such way found has its top 0.89 eV over the start. That is only an upper bound, and has no rate, since the band lies well over its true edge at this k-point.", "hops": [{"hop": "H moves among the metals", "saddles_on_the_way": 1, "H_moves_Å": [2.08], "film's_change": {"furthest_move": "In by 0.43 Å"}, "saddle": {"its_unstable_mode_moves_most": "H", "hydrogen": [{"nearest_O_Å": 2.403, "its_metals": "In at 2.01 Å (4 O), In at 2.18 Å (5 O)", "Bader_charge_e": -0.45}], "atoms_within_3.5_Å_of_the_moving_H_xyz": "H 0.00 0.00 0.00; In -1.96 -0.13 -0.43; In 1.08 -1.73 -0.79; O -0.99 -1.98 -0.93; O -1.59 1.54 -1.60; O 1.31 0.65 2.37; O 1.21 -0.36 -2.82; Zn -0.18 1.12 -2.88; O 1.65 -2.47 1.13; O 2.99 1.56 -0.54; O -3.14 -0.39 1.36", "imaginary_wavenumber_cm⁻¹": 127}, "end": {"hydrogen_is": "H on metal", "hydrogen": [{"nearest_O_Å": 2.622, "its_metals": "In at 1.77 Å (4 O)", "Bader_charge_e": -0.39}]}, "end_over_the_start_eV": {"r²SCAN": 0.09, "HSE06": 0.02, "DD-PBE0": 0.0, "HISS": -0.06, "HSE06, relaxed": 0.04}, "barrier_eV": {"r²SCAN": 0.28, "HSE06": 0.25, "DD-PBE0": 0.25, "HISS": 0.23, "HSE06, relaxed": 0.27}, "barrier's_range_across_methods": {"eV": 0.05, "percent_of_their_mean": 20}, "zero-point_change_eV": -0.01, "rates": {"100 °C": {"prefactor_THz": 0.42, "log10_of_the_rate_per_second": {"r²SCAN": 7.9, "HSE06": 8.2, "DD-PBE0": 8.3, "HISS": 8.6, "HSE06, relaxed": 8.0}, "range_in_decades": 0.7, "H's_rate_over_D's": 1.4}, "250 °C": {"prefactor_THz": 0.34, "log10_of_the_rate_per_second": {"r²SCAN": 8.9, "HSE06": 9.1, "DD-PBE0": 9.2, "HISS": 9.3, "HSE06, relaxed": 8.9}, "range_in_decades": 0.5, "H's_rate_over_D's": 1.3}, "400 °C": {"prefactor_THz": 0.3, "log10_of_the_rate_per_second": {"r²SCAN": 9.4, "HSE06": 9.6, "DD-PBE0": 9.6, "HISS": 9.8, "HSE06, relaxed": 9.5}, "range_in_decades": 0.4, "H's_rate_over_D's": 1.2}}}, {"hop": "from H on metal to a hydroxyl", "saddles_on_the_way": 1, "H_moves_Å": [1.96], "film's_change": {"furthest_move": "O by 0.45 Å", "bonds_broken": "1 In–O"}, "saddle": {"its_unstable_mode_moves_most": "H", "hydrogen": [{"nearest_O_Å": 1.323, "next_O_Å": 2.91, "between_those_O_Å": 2.94, "nearest_O's_metals": "Al at 1.81 Å (4 O), Al at 1.88 Å (5 O), In at 2.33 Å (6 O)", "its_metals": "In at 1.83 Å (3 O)", "Bader_charge_e": 0.11}], "atoms_within_3.5_Å_of_the_moving_H_xyz": "H 0.00 0.00 0.00; O -1.05 -0.26 0.77; In 0.49 0.09 -1.76; Al -1.14 -2.06 0.63; Al -1.90 1.42 0.74; O -2.04 1.71 -1.18; In -0.56 -0.44 3.04; O -1.30 -0.83 -2.74; O -1.05 1.66 2.46; O -0.70 -3.03 -0.78; O 1.54 2.40 1.54; O 1.67 -1.74 -2.23; O -0.36 -2.52 2.17; O -1.19 3.17 0.57; O 1.67 -0.15 3.02", "imaginary_wavenumber_cm⁻¹": 1008}, "end": {"hydrogen_is": "a hydroxyl", "hydrogen": [{"nearest_O_Å": 1.009, "next_O_Å": 2.81, "between_those_O_Å": 2.55, "nearest_O's_metals": "Al at 1.84 Å (4 O), Al at 1.96 Å (5 O), In at 2.52 Å (6 O)", "Bader_charge_e": 0.47}], "trapped_electrons": {"of_the_highest_filled_level": "In with 3 O has 25% (and gains 0.80 e)"}}, "end_over_the_start_eV": {"r²SCAN": 0.74, "HSE06": 0.8, "DD-PBE0": 0.87, "HISS": 1.11, "HSE06, relaxed": 0.79}, "barrier_eV": {"r²SCAN": 0.95, "HSE06": 1.02, "DD-PBE0": 1.06, "HISS": 1.25, "HSE06, relaxed": 1.04}, "barrier's_range_across_methods": {"eV": 0.29, "percent_of_their_mean": 28}, "zero-point_change_eV": -0.07, "rates": {"100 °C": {"prefactor_THz": 38.0, "log10_of_the_rate_per_second": {"HSE06": -0.1, "DD-PBE0": -0.7, "HISS": -3.3, "HSE06, relaxed": -0.4}, "range_in_decades": 3.1, "H's_rate_over_D's": 2.3}, "250 °C": {"prefactor_THz": 18.0, "log10_of_the_rate_per_second": {"HSE06": 3.5, "DD-PBE0": 3.1, "HISS": 1.2, "HSE06, relaxed": 3.3}, "range_in_decades": 2.2, "H's_rate_over_D's": 1.8}, "400 °C": {"prefactor_THz": 13.0, "log10_of_the_rate_per_second": {"HSE06": 5.5, "DD-PBE0": 5.2, "HISS": 3.8, "HSE06, relaxed": 5.4}, "range_in_decades": 1.7, "H's_rate_over_D's": 1.6}}, "notes": ["At the saddle, in r²SCAN, the highest filled level lies over the conduction edge or within 0.3 eV of it, so in a larger cell the band may take its electrons.", "At the end, in r²SCAN, HSE06, HISS and relaxed HSE06, the highest filled level lies over the conduction edge or within 0.3 eV of it, so in a larger cell the band may take its electrons."]}]}], "note_on_the_runs": "A run of rough relaxations has up to four, with the time of all and the steps of the longest.", "run_times": ["rough r²SCAN relaxations of a search, in our DFT code, 14 runs (155 atoms): 146 to 1,439 s each on 4 vCPUs (AMD EPYC, Intel Xeon).", "rough r²SCAN bands, with their saddles and descents, in our DFT code, 70 runs (155 atoms): 308 to 5,306 s each on 4 vCPUs (AMD EPYC, Intel Xeon).", "r²SCAN saddle search and single point, in our DFT code, 6 runs (155 atoms): 174 to 745 s each on 8 vCPUs (AMD EPYC, Intel Xeon).", "single points in HSE06, DD-PBE0, HISS, with the search for lower states, in our DFT code, 10 runs (155 atoms): 36 to 95 s each on one H100.", "HSE06 saddle search and single point, in our DFT code, 5 runs (155 atoms): 27 to 56 s each on one H100.", "r²SCAN relaxation and single point, in our DFT code, 5 runs (155 atoms): 149 to 241 s each on 8 vCPUs (AMD EPYC).", "HSE06 relaxation and single point, in our DFT code, 5 runs (155 atoms): 21 to 35 s each on one H100.", "the whole cell's rough r²SCAN force constants, by finite differences, in our DFT code, 9 runs (155 atoms): 159 to 201 s each on one H100.", "single points in r²SCAN, HSE06, DD-PBE0, HISS, with the search for lower states, in our DFT code, 4 runs (155 atoms): 39 to 63 s each on one H100."]}